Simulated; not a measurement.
{"formula": "ZnSbF5", "space_group": "Cc", "property": "Mössbauer parameters", "of": {"nucleus": "121Sb"}, "method": {"name": "r²SCAN", "program": "dft", "known_error": "In our tests its isomer shifts missed 16 measured ones by 0.5 mm/s on average, and its quadrupole couplings missed 83 measured ones of various elements, three of them Sb's, by 10% in the median."}, "notes": ["The parameters are for atoms at rest. Velocities are for the γ ray of 37.13 keV. The coupling is eQVzz, for the ground level's tabulated quadrupole moment Q of −543 mb (Stone, IAEA, INDC(NDS)-0833, 2021).", "The isomer shift is against InSb, from the density at the nucleus by a straight line that is fitted to the measured shifts of 16 sites. In our tests that line put InSb itself at +0.47 mm/s, and not at zero. How well it ranks similar crystals hasn't been tested.", "Spin–orbit coupling is left out, which can move the gradients at and beside Sb. In our tests it moved some heavy elements' by next to nothing, and Bi's in Bi₂Se₃ by over half.", "The remaining notes are on the crystal's structure and ground state.", "The gap of a halide in r²SCAN is typically 25 to 35% too narrow, by our tests."], "caution": "The crystal's structure or ground state is in some doubt; see the notes after the results.", "structure": {"cell": {"a": 8.797, "b": 5.647, "c": 9.229, "beta": 114.61}, "sites": [["Zn", "4a", 0, 0.238, 0], ["Sb", "4a", 0.2246, 0.2395, 0.7405], ["F", "4a", 0.1389, 0.4099, 0.1988], ["F", "4a", 0.2017, 0.2023, 0.9589], ["F", "4a", 0.3355, 0.3173, 0.5858], ["F", "4a", 0.4047, 0.0273, 0.3334], ["F", "4a", 0.4235, 0.42, 0.8849]], "relaxed_in": "r²SCAN", "starting_structure": "a calculated one from the Alexandria database"}, "values": {"sites": {"Sb": {"isomer_shift_mm_per_s": -5.97, "quadrupole_coupling_mm_per_s": 11.55, "Vzz_1e21_V_per_m2": -26.3, "asymmetry": 0.13, "Vzz_axis": "towards a neighbouring F"}}}, "ground_state": {"method": "r²SCAN", "program": "dft", "energy_above_hull_meV_per_atom": 74, "magnetic_order": "none"}, "notes_on_the_results": {"notes": ["By Löwdin's projections, Sb's valence shell holds 1.77 s and 1.50 p electrons, of which the p orbital along the axis of Vzz holds 0.66 electrons, and the two across it 0.42 each on average. These counts move charge from anions to cations, so they compare only between sites with like neighbours, and to about 0.03 electron. In our tests such counts followed large changes of a gradient, but not always those of about 10%. In a few test crystals an s electron was worth about −19 mm/s of shift, and a p electron +1.", "The remaining notes are on the crystal's structure and ground state.", "Another structure of this formula, one from the Materials Project in space group P2_1/c, lies 39 meV per atom below the crystal."]}, "run_times": {"this_property": ["r²SCAN single point with electric field gradients (14 atoms, 192 k-points): 29 s on 4 vCPUs (AMD EPYC).", "r²SCAN single point (14 atoms, 192 k-points): 32 s on 4 vCPUs (AMD EPYC).", "Together these used 4.1 vCPU-minutes."]}}